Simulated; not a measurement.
{"subject": "A step of wet etching: the Si–N bond of Si(OH)₃–NH₂, attacked in water by OH⁻, with 3 further water molecules", "context": "The cluster is a free molecule that stands for one site of silicon nitride, with no lattice to hold it. The etchant is met in TMAH, KOH and ammonia baths. Clusters and etchants are crossed systematically, so this needn't be a workable etch, and one step's rate isn't a film's etch rate.", "cluster_smiles": "O[Si:1](O)(O)[NH2:2]", "etchant_smiles": "[OH-:3]", "numbered_atoms": "1 is the centre, 2 leaves it, and 3 or an atom like it attacks. Protons on N, O, S and halogens are free to move, so the names are of the starting forms.", "total_charge": -1, "method": {"search": "A learned potential (OrbMol-v2), with a correction for the solvent that we fitted to DFT, searched at random for the complexes, intermediates and saddles, with protons passing directly or by way of the other molecules. It kept only paths on which the named etchant breaks the named bond, though a water may bind the centre too, and which leave the cluster's other bonds whole. So an attack by another of the molecules, on another bond or on a capping group may be faster. Most of that search ran on a quicker network that we taught to copy the potential, which then refined the lowest. All structures are closed shells, so no path by way of radicals, or of the solid's own electrons and holes, was searched.", "structures_and_vibrations": "B3LYP-D4 in PySCF, in a C-PCM continuum of water with SMD's radii (but at least 2 Å for metals), then converged the lowest candidates, followed each saddle downhill to both its ends by relaxations in short steps, and gave the vibrations, by differences of its forces. Its basis is def2-SVP on H to F, and def2-TZVP on heavier atoms without the main groups' f functions, with diffuse functions on N, chalcogens and halogens. Every structure, vibration and energy here is from DFT or beyond. ", "energies": "Final energies are single points by PySCF, in the def2-TZVPD basis with density fitting, in SMD's continuum of water at 25 °C, with SMD18's radii for Br and I and at least 2 Å for each metal. Elements past Kr have def2's scalar-relativistic core potentials, and there is no other relativity, no spin–orbit coupling and no counterpoise correction. The second continuum is C-PCM, with 1.2 times the van der Waals radii (1.32 Å for H, and at least 2.4 Å for metals) and no surface tensions. The values in a vacuum are on the same structures. There most ions with two or more negative charges don't bind their last electrons, which only the basis holds in. CCSD(T) is a composite estimate of its basis limit in a vacuum, with ωB97M-V's solvation energy added: Hartree–Fock in quadruple zeta, MP2's correlation extrapolated from triple and quadruple zeta (both by PySCF), and Psi4's DLPNO-CCSD(T) less its local MP2 in triple zeta, with its normal cut-offs, but for a tight one on pairs and looser ones on triples. The bases are jun-cc-pV(n+d)Z for H, B to F and Al to Cl, cc-pwCVnZ for the d block, and aug-cc-pwCVnZ less its highest diffuse shell for the heavier p block, with core potentials from Cu on. The d block's outer cores and the heavier p block's d shells are correlated, and other cores are frozen. On 14 small reactions of ours, the local approximation was 0.014 eV (0.6% of their mean size) from canonical CCSD(T) on average, and at most 0.04 eV (3%), and bound every complex a little too weakly.", "charges_and_bond_orders": "Charges, Wiberg's bond orders (both in intrinsic atomic orbitals) and frontier levels are ωB97M-V's in SMD. Atoms are numbered by their lines in that point's own structure, and angles are in degrees.", "free_energies": "A free energy adds to each method's energy the zero-point and thermal terms of a rigid rotor and harmonic oscillator, with Grimme's free-rotor entropy for soft modes, at 1 mol/L. Each state is the lowest arrangement that was found for it, with no symmetry number or entropy of conformers, so values are for one bond. Changes of conformer and of hydrogen bonds, the moves of protons away from an intermediate's centre or within the reactants' and products' complexes, and a metal's uptake of water are all taken to be fast.", "barriers_and_rates": "The barrier is the largest rise in free energy along the path, from the separate reactants, their complex, or any intermediate that is reached before that rise's top. B3LYP-D4, with estimated thermal terms, judges which minima off the path are so reached. But where such a minimum seemed deep enough to raise the barrier, and its way in lay within about 30 kJ/mol of that top, ωB97M-V at 25 °C settles it for all methods. Every method's barrier is along the path that is lowest by ωB97M-V, which needn't be its own lowest. Rates are Eyring's, with no tunnelling or recrossing. The continuum is that of pure water at 25 °C at every temperature, which is a rough stand-in for a hot or concentrated bath, and its own entropy is counted in the energy. Bringing molecules together costs a gas's entropy here, so a barrier from the separate reactants probably grows too fast with temperature, by roughly 15 kJ/mol in 100 K, and these rates give no reliable activation energy."}, "known_errors": "These calculations missed their check against measurements, in every method. On 31 measured rates of molecules in water, ωB97M-V's barriers are 13 kJ/mol (17%) off on average, which is over a hundredfold in rate. It orders 49 of 53 clearly different pairs of molecules' rates rightly, but its differences are about as far off as the measured ones are large. Against 19 etch rates of Si, Ge and their compounds, each taken as one site's barrier, it's 27 kJ/mol (30%) off, and orders only 16 of 21 clear pairs rightly, so it doesn't predict selectivities. Its 22 activation energies are 30 kJ/mol (51%) too low on average. No molecule tested an oxidation, fluoride's attack on Si, or any bond of Si or Ge but Si–O, and nothing tested HfO₂, ZrO₂, a low-k film or any III–V compound but AlN. For Si–N bonds, ωB97M-V's barriers are 38 kJ/mol (40%) too low on average against six etch rates of silicon nitride, and they wrongly make it faster than silica in dilute HF. Water's own path also runs in such a bath, so a barrier above water's doesn't mean that this etchant slows the step. In our own tests, three new searches in place of the one, with an earlier and less thorough way of following them up, moved 102 barriers by 4 kJ/mol (6%) on average, 13 of them by over 10, and by at most 26. Converging and vibrating the structures again in a triple-zeta basis on every atom moved 21 smaller cases' barriers by 1.2 kJ/mol (1.4%) on average, and by at most 4. The forces leave out the grid's response. Adding it, on a finer grid, moved 34 structures' free energies by 0.3 kJ/mol on average (0.4% of a typical barrier), and by at most 3.", "separate_reactants": {"about": "The zero of every level is the cluster alone at 1 mol/L, and the etchant together with its waters at 1 mol/L, each in the continuum.", "cluster": {"centre": "Si2", "centre's_charge": 1.91, "centre's_neighbours": [{"atoms": "Si2–N1", "group": "NH₂, which leaves", "length_ang": 1.694, "bond_order": 0.83, "charge": -1.07, "hydrogen_bonds_accepted": 0}, {"atoms": "Si2–O3", "group": "OH", "length_ang": 1.649, "bond_order": 0.73, "charge": -0.92, "hydrogen_bonds_accepted": 0, "angle_from_the_leaving_atom": 118}, {"atoms": "Si2–O4", "group": "OH", "length_ang": 1.646, "bond_order": 0.74, "charge": -0.92, "hydrogen_bonds_accepted": 0, "angle_from_the_leaving_atom": 104}, {"atoms": "Si2–O5", "group": "OH", "length_ang": 1.644, "bond_order": 0.73, "charge": -0.92, "hydrogen_bonds_accepted": 0, "angle_from_the_leaving_atom": 111}], "highest_filled_eV": -10.012, "lowest_empty_eV": 0.642}, "etchant_with_its_waters": {"molecules": "OH⁻ + 3 H₂O", "highest_filled_eV": -9.85}}, "mechanism": "associative: the centre takes a new group, and the bond breaks afterwards", "lowest_path_found": [{"point": "the reactants' complex", "molecules": "SiH₄NO₃⁻ + 4 H₂O", "free_energy_at_25_C_kJ_per_mol": {"ωB97M-V": -5.0, "PBE0-D3(BJ)": -7.4, "r²SCAN-D4": -12.0, "LC-ωPBE-D3(BJ)": 1.5, "CCSD(T)": -4.3, "ωB97M-V in C-PCM": -6.5}, "energy_without_thermal_terms_by_ωB97M-V_kJ_per_mol": -86.4, "centre": "Si2", "centre's_charge": 1.84, "centre's_neighbours": [{"atoms": "Si2–N5", "group": "NH₂, which leaves", "length_ang": 1.74, "bond_order": 0.71, "charge": -1.04, "hydrogen_bonds_accepted": 1}, {"atoms": "Si2–O1", "group": "OH", "length_ang": 1.662, "bond_order": 0.7, "charge": -0.96, "hydrogen_bonds_accepted": 0, "angle_from_the_leaving_atom": 106}, {"atoms": "Si2–O3", "group": "O", "length_ang": 1.59, "bond_order": 0.96, "charge": -1.1, "hydrogen_bonds_accepted": 2, "angle_from_the_leaving_atom": 112}, {"atoms": "Si2–O4", "group": "OH", "length_ang": 1.67, "bond_order": 0.69, "charge": -0.93, "hydrogen_bonds_accepted": 0, "angle_from_the_leaving_atom": 107}]}, {"point": "saddle 1", "what": "Between the two ends of its descents, Si2–O7 forms.", "unstable_mode_per_cm": "131i", "that_mode_mostly_changes": ["Si2–O7"], "free_energy_at_25_C_kJ_per_mol": {"ωB97M-V": 41.7, "PBE0-D3(BJ)": 45.2, "r²SCAN-D4": 38.9, "LC-ωPBE-D3(BJ)": 48.3, "CCSD(T)": 44.3, "ωB97M-V in C-PCM": 43.4}, "energy_without_thermal_terms_by_ωB97M-V_kJ_per_mol": -29.5, "centre": "Si2", "centre's_charge": 1.87, "centre's_neighbours": [{"atoms": "Si2–N5", "group": "NH₂, which leaves", "length_ang": 1.731, "bond_order": 0.74, "charge": -1.02, "hydrogen_bonds_accepted": 1}, {"atoms": "Si2–O1", "group": "OH", "length_ang": 1.655, "bond_order": 0.73, "charge": -0.92, "hydrogen_bonds_accepted": 0, "angle_from_the_leaving_atom": 119}, {"atoms": "Si2–O3", "group": "OH", "length_ang": 1.656, "bond_order": 0.72, "charge": -0.93, "hydrogen_bonds_accepted": 0, "angle_from_the_leaving_atom": 114}, {"atoms": "Si2–O4", "group": "OH", "length_ang": 1.67, "bond_order": 0.69, "charge": -0.94, "hydrogen_bonds_accepted": 0, "angle_from_the_leaving_atom": 103}, {"atoms": "Si2–O7", "group": "OH", "length_ang": 2.499, "bond_order": 0.17, "charge": -0.94, "hydrogen_bonds_accepted": 2, "angle_from_the_leaving_atom": 79}]}, {"point": "intermediate 1", "what": "an adduct", "molecules": "SiH₆NO₄⁻ + 3 H₂O", "free_energy_at_25_C_kJ_per_mol": {"ωB97M-V": 16.7, "PBE0-D3(BJ)": 21.8, "r²SCAN-D4": 16.5, "LC-ωPBE-D3(BJ)": 23.3, "CCSD(T)": 16.2, "ωB97M-V in C-PCM": 16.7}, "energy_without_thermal_terms_by_ωB97M-V_kJ_per_mol": -71.1, "centre": "Si2", "centre's_charge": 1.82, "centre's_neighbours": [{"atoms": "Si2–N5", "group": "NH₂, which leaves", "length_ang": 1.76, "bond_order": 0.71, "charge": -1.01, "hydrogen_bonds_accepted": 1}, {"atoms": "Si2–O1", "group": "OH", "length_ang": 1.792, "bond_order": 0.53, "charge": -0.93, "hydrogen_bonds_accepted": 1, "angle_from_the_leaving_atom": 92}, {"atoms": "Si2–O3", "group": "OH", "length_ang": 1.704, "bond_order": 0.67, "charge": -0.94, "hydrogen_bonds_accepted": 0, "angle_from_the_leaving_atom": 121}, {"atoms": "Si2–O4", "group": "OH", "length_ang": 1.771, "bond_order": 0.57, "charge": -0.97, "hydrogen_bonds_accepted": 0, "angle_from_the_leaving_atom": 89}, {"atoms": "Si2–O6", "group": "OH", "length_ang": 1.715, "bond_order": 0.63, "charge": -0.89, "hydrogen_bonds_accepted": 1, "angle_from_the_leaving_atom": 121}]}, {"point": "saddle 2", "what": "Between the two ends of its descents, H19 moves from O7 to N5.", "unstable_mode_per_cm": "864i", "that_mode_mostly_changes": ["N5–H19", "O7–H19"], "free_energy_at_25_C_kJ_per_mol": {"ωB97M-V": 32.5, "PBE0-D3(BJ)": 30.7, "r²SCAN-D4": 23.2, "LC-ωPBE-D3(BJ)": 35.7, "CCSD(T)": 32.3, "ωB97M-V in C-PCM": 30.7}, "energy_without_thermal_terms_by_ωB97M-V_kJ_per_mol": -46.6, "centre": "Si2", "centre's_charge": 1.84, "centre's_neighbours": [{"atoms": "Si2–N5", "group": "NH₂, which leaves", "length_ang": 1.866, "bond_order": 0.55, "charge": -0.91, "hydrogen_bonds_accepted": 1}, {"atoms": "Si2–O1", "group": "OH", "length_ang": 1.705, "bond_order": 0.65, "charge": -0.89, "hydrogen_bonds_accepted": 1, "angle_from_the_leaving_atom": 88}, {"atoms": "Si2–O3", "group": "OH", "length_ang": 1.781, "bond_order": 0.58, "charge": -0.97, "hydrogen_bonds_accepted": 0, "angle_from_the_leaving_atom": 179}, {"atoms": "Si2–O4", "group": "OH", "length_ang": 1.706, "bond_order": 0.65, "charge": -0.9, "hydrogen_bonds_accepted": 1, "angle_from_the_leaving_atom": 88}, {"atoms": "Si2–O6", "group": "OH", "length_ang": 1.695, "bond_order": 0.67, "charge": -0.94, "hydrogen_bonds_accepted": 0, "angle_from_the_leaving_atom": 90}], "other_changing_bonds": [{"atoms": "N5–H19", "length_ang": 1.358, "bond_order": 0.39}, {"atoms": "O7–H19", "length_ang": 1.174, "bond_order": 0.48}]}, {"point": "intermediate 2", "what": "an adduct", "molecules": "SiH₇NO₄ + OH⁻ + 2 H₂O", "free_energy_at_25_C_kJ_per_mol": {"ωB97M-V": 3.4, "PBE0-D3(BJ)": 6.0, "r²SCAN-D4": -4.8, "LC-ωPBE-D3(BJ)": 8.9, "CCSD(T)": 5.5, "ωB97M-V in C-PCM": 3.7}, "energy_without_thermal_terms_by_ωB97M-V_kJ_per_mol": -83.8, "centre": "Si2", "centre's_charge": 1.85, "centre's_neighbours": [{"atoms": "Si2–N5", "group": "NH₃, which leaves", "length_ang": 2.035, "bond_order": 0.37, "charge": -0.76, "hydrogen_bonds_accepted": 0}, {"atoms": "Si2–O1", "group": "OH", "length_ang": 1.677, "bond_order": 0.7, "charge": -0.96, "hydrogen_bonds_accepted": 0, "angle_from_the_leaving_atom": 84}, {"atoms": "Si2–O3", "group": "OH", "length_ang": 1.691, "bond_order": 0.67, "charge": -0.94, "hydrogen_bonds_accepted": 0, "angle_from_the_leaving_atom": 83}, {"atoms": "Si2–O4", "group": "OH", "length_ang": 1.716, "bond_order": 0.65, "charge": -0.99, "hydrogen_bonds_accepted": 0, "angle_from_the_leaving_atom": 175}, {"atoms": "Si2–O9", "group": "OH", "length_ang": 1.677, "bond_order": 0.7, "charge": -0.96, "hydrogen_bonds_accepted": 0, "angle_from_the_leaving_atom": 84}]}, {"point": "saddle 3", "what": "Between the two ends of its descents, H15 moves from O6 to O8.", "unstable_mode_per_cm": "818i", "that_mode_mostly_changes": ["O8–H15", "O6–H15"], "free_energy_at_25_C_kJ_per_mol": {"ωB97M-V": 8.6, "PBE0-D3(BJ)": 9.2, "r²SCAN-D4": -0.6, "LC-ωPBE-D3(BJ)": 11.7, "CCSD(T)": 11.5, "ωB97M-V in C-PCM": 15.5}, "energy_without_thermal_terms_by_ωB97M-V_kJ_per_mol": -66.6, "centre": "Si2", "centre's_charge": 1.83, "centre's_neighbours": [{"atoms": "Si2–N5", "group": "NH₃, which leaves", "length_ang": 2.054, "bond_order": 0.36, "charge": -0.76, "hydrogen_bonds_accepted": 0}, {"atoms": "Si2–O1", "group": "OH", "length_ang": 1.756, "bond_order": 0.59, "charge": -0.97, "hydrogen_bonds_accepted": 0, "angle_from_the_leaving_atom": 172}, {"atoms": "Si2–O3", "group": "OH", "length_ang": 1.706, "bond_order": 0.63, "charge": -0.91, "hydrogen_bonds_accepted": 1, "angle_from_the_leaving_atom": 83}, {"atoms": "Si2–O4", "group": "OH", "length_ang": 1.694, "bond_order": 0.66, "charge": -0.94, "hydrogen_bonds_accepted": 0, "angle_from_the_leaving_atom": 83}, {"atoms": "Si2–O6", "group": "O", "length_ang": 1.621, "bond_order": 0.87, "charge": -1.07, "hydrogen_bonds_accepted": 1, "angle_from_the_leaving_atom": 91}], "other_changing_bonds": [{"atoms": "O6–H15", "length_ang": 1.214, "bond_order": 0.42}, {"atoms": "O8–H15", "length_ang": 1.209, "bond_order": 0.44}]}, {"point": "intermediate 3", "what": "an adduct", "molecules": "SiH₆NO₄⁻ + 3 H₂O", "free_energy_at_25_C_kJ_per_mol": {"ωB97M-V": -9.1, "PBE0-D3(BJ)": -5.6, "r²SCAN-D4": -13.4, "LC-ωPBE-D3(BJ)": -6.2, "CCSD(T)": -8.3, "ωB97M-V in C-PCM": -4.4}, "energy_without_thermal_terms_by_ωB97M-V_kJ_per_mol": -82.0, "centre": "Si2", "centre's_charge": 1.82, "centre's_neighbours": [{"atoms": "Si2–N5", "group": "NH₃, which leaves", "length_ang": 2.069, "bond_order": 0.35, "charge": -0.76, "hydrogen_bonds_accepted": 0}, {"atoms": "Si2–O1", "group": "O", "length_ang": 1.623, "bond_order": 0.83, "charge": -1.04, "hydrogen_bonds_accepted": 3, "angle_from_the_leaving_atom": 88}, {"atoms": "Si2–O3", "group": "OH", "length_ang": 1.696, "bond_order": 0.66, "charge": -0.94, "hydrogen_bonds_accepted": 0, "angle_from_the_leaving_atom": 83}, {"atoms": "Si2–O4", "group": "OH", "length_ang": 1.758, "bond_order": 0.59, "charge": -0.97, "hydrogen_bonds_accepted": 0, "angle_from_the_leaving_atom": 172}, {"atoms": "Si2–O7", "group": "OH", "length_ang": 1.696, "bond_order": 0.67, "charge": -0.94, "hydrogen_bonds_accepted": 0, "angle_from_the_leaving_atom": 83}]}, {"point": "saddle 4", "what": "Between the two ends of its descents, Si2–N5 breaks.", "unstable_mode_per_cm": "160i", "that_mode_mostly_changes": ["Si2–N5"], "free_energy_at_25_C_kJ_per_mol": {"ωB97M-V": -8.0, "PBE0-D3(BJ)": -1.1, "r²SCAN-D4": -9.7, "LC-ωPBE-D3(BJ)": -0.1, "CCSD(T)": -6.6, "ωB97M-V in C-PCM": -5.4}, "energy_without_thermal_terms_by_ωB97M-V_kJ_per_mol": -74.1, "centre": "Si2", "centre's_charge": 1.85, "centre's_neighbours": [{"atoms": "Si2–N5", "group": "NH₃, which leaves", "length_ang": 2.472, "bond_order": 0.19, "charge": -0.8, "hydrogen_bonds_accepted": 0}, {"atoms": "Si2–O1", "group": "OH", "length_ang": 1.714, "bond_order": 0.64, "charge": -0.96, "hydrogen_bonds_accepted": 0, "angle_from_the_leaving_atom": 173}, {"atoms": "Si2–O3", "group": "OH", "length_ang": 1.677, "bond_order": 0.69, "charge": -0.93, "hydrogen_bonds_accepted": 0, "angle_from_the_leaving_atom": 78}, {"atoms": "Si2–O4", "group": "OH", "length_ang": 1.678, "bond_order": 0.69, "charge": -0.93, "hydrogen_bonds_accepted": 0, "angle_from_the_leaving_atom": 78}, {"atoms": "Si2–O6", "group": "O", "length_ang": 1.604, "bond_order": 0.88, "charge": -1.04, "hydrogen_bonds_accepted": 3, "angle_from_the_leaving_atom": 83}], "other_imaginary_modes_counted_as_real_per_cm": ["73i"]}, {"point": "the products' complex", "molecules": "SiH₃O₄⁻ + NH₃ + 3 H₂O", "free_energy_at_25_C_kJ_per_mol": {"ωB97M-V": -50.1, "PBE0-D3(BJ)": -52.2, "r²SCAN-D4": -57.8, "LC-ωPBE-D3(BJ)": -44.0, "CCSD(T)": -51.3, "ωB97M-V in C-PCM": -53.0}, "energy_without_thermal_terms_by_ωB97M-V_kJ_per_mol": -119.0, "centre": "Si2", "centre's_charge": 1.87, "centre's_neighbours": [{"atoms": "Si2–N5", "group": "NH₃, which leaves", "length_ang": 3.702, "bond_order": 0, "charge": -0.84, "hydrogen_bonds_accepted": 1}, {"atoms": "Si2–O1", "group": "OH", "length_ang": 1.672, "bond_order": 0.68, "charge": -0.94, "hydrogen_bonds_accepted": 0}, {"atoms": "Si2–O3", "group": "OH", "length_ang": 1.658, "bond_order": 0.71, "charge": -0.96, "hydrogen_bonds_accepted": 0}, {"atoms": "Si2–O4", "group": "OH", "length_ang": 1.648, "bond_order": 0.73, "charge": -0.98, "hydrogen_bonds_accepted": 0}, {"atoms": "Si2–O6", "group": "O", "length_ang": 1.592, "bond_order": 0.94, "charge": -1.09, "hydrogen_bonds_accepted": 2}]}], "barrier": {"at_25_C_kJ_per_mol": {"ωB97M-V": 46.8, "PBE0-D3(BJ)": 52.6, "r²SCAN-D4": 50.9, "LC-ωPBE-D3(BJ)": 48.3, "CCSD(T)": 48.7, "ωB97M-V in C-PCM": 50.0}, "range_over_the_methods_kJ_per_mol": 5.8, "that_range_as_percent_of_ωB97M-V's_barrier": 12, "by_ωB97M-V_it_runs": "from the reactants' complex to saddle 1", "its_parts_by_ωB97M-V_kJ_per_mol": {"energy_in_a_vacuum": 76.9, "the_continuum": -19.9, "zero_point_energy": -8.2, "thermal_enthalpy": 1.3, "minus_T_times_entropy": -3.4}, "the_same_rise_by_the_structures'_B3LYP-D4_kJ_per_mol": 58.9}, "rates": [{"celsius": 25, "barrier_by_ωB97M-V_kJ_per_mol": 46.8, "log10_of_the_rate_per_second_with_1_mol_per_L_of_etchant": {"ωB97M-V": 4.6, "PBE0-D3(BJ)": 3.6, "r²SCAN-D4": 3.9, "LC-ωPBE-D3(BJ)": 4.3, "CCSD(T)": 4.3, "ωB97M-V in C-PCM": 4.0}, "log10_of_the_dilute_rate_constant_from_the_separate_reactants_by_ωB97M-V_L_per_mol_s": 5.5}, {"celsius": 80, "barrier_by_ωB97M-V_kJ_per_mol": 52.6, "log10_of_the_rate_per_second_with_1_mol_per_L_of_etchant": {"ωB97M-V": 5.1, "PBE0-D3(BJ)": 4.6, "r²SCAN-D4": 5.4, "LC-ωPBE-D3(BJ)": 4.1, "CCSD(T)": 4.7, "ωB97M-V in C-PCM": 4.8}}], "net_reaction": {"about": "That bond's reaction with the neutral reagent, between separate molecules in the continuum with no explicit water, each at 1 mol/L but for water, which is pure. Against eight measured equilibria, ωB97M-V's net reactions are 28 kJ/mol (109%) too favourable for the four in which HF replaces a borate's OH, and 6 (47%) off on average for the rest.", "smiles": "N[Si](O)(O)O + O >> N + O[Si](O)(O)O", "free_energy_at_25_C_kJ_per_mol": {"ωB97M-V": -44.4, "PBE0-D3(BJ)": -42.2, "r²SCAN-D4": -47.3, "LC-ωPBE-D3(BJ)": -41.1, "CCSD(T)": -44.9, "ωB97M-V in C-PCM": -50.0}, "energy_without_thermal_terms_by_ωB97M-V_kJ_per_mol": -36.4}, "other_saddles_or_held_points": {"about": "These are the structures' own B3LYP-D4 energies, with no thermal terms, above the reactants' complex. None is on the paths above.", "list": [{"between": ["the reactants' complex", "intermediate 3"], "is_a_saddle": true, "energy_kJ_per_mol": 69.2, "changing_bonds_ang": ["Si–O 2.17", "O–H 1.05", "O–H 1.47"]}]}, "starts_in_the_search": 8868, "series": ["Si–NH₂, with NH₂ or OH on the centre, in which what changes is the number of OH groups on the centre", "Si(OH)₃ bound to N, in which what changes is the group that leaves", "M(OH)₃–NH₂, in which what changes is the element M", "Si(OH)₃–NH₂ with each etchant"], "structures_ang": {"the separate cluster": ["N -0.417 1.092 0.897", "Si 0.075 -0.104 -0.197", "O 1.586 -0.743 -0.027", "O -1.065 -1.280 -0.042", "O 0.206 0.508 -1.717", "H -0.840 0.843 1.788", "H 0.068 1.985 0.951", "H 1.810 -1.150 0.822", "H -0.874 -2.156 -0.409", "H -0.549 1.004 -2.066"], "the reactants' complex": ["O 0.375 -0.139 -2.063", "Si 0.896 -1.029 -0.759", "O -0.250 -1.389 0.283", "O 1.614 -2.370 -1.449", "N 2.162 -0.092 -0.019", "O -2.614 -0.308 -0.120", "O 0.655 2.057 1.069", "O -0.457 -0.054 2.549", "O -1.204 1.928 -1.021", "H -1.729 -0.781 -0.002", "H 2.915 0.214 -0.636", "H 1.012 -3.036 -1.813", "H -0.590 2.081 -0.263", "H 2.583 -0.491 0.822", "H -3.050 -0.758 -0.858", "H 1.277 1.403 0.649", "H 0.184 1.488 1.718", "H -1.407 -0.013 2.731", "H -0.377 -0.591 1.698", "H -1.825 1.236 -0.693", "H -0.171 0.644 -1.821"], "saddle 1": ["O 0.241 1.583 2.014", "Si -0.768 0.900 0.895", "O -1.558 -0.483 1.353", "O -1.993 2.032 0.983", "N -0.305 0.935 -0.773", "O -1.729 -1.064 -2.118", "O 1.099 -0.761 0.891", "O 0.325 -2.640 -0.815", "O 3.177 0.501 -0.031", "H 1.065 1.073 2.077", "H -0.957 -1.245 1.304", "H -2.800 1.832 0.488", "H -0.442 1.837 -1.231", "H 0.627 0.588 -0.993", "H -1.569 -0.948 -3.066", "H 1.283 -1.154 1.757", "H -1.270 -0.290 -1.683", "H 0.636 -1.939 -0.160", "H -0.392 -2.200 -1.313", "H 2.956 1.438 0.067", "H 2.374 0.005 0.354"], "intermediate 1": ["O 2.016 -0.148 0.065", "Si 0.553 -0.235 1.096", "O 1.539 -0.593 2.439", "O -0.945 -0.375 2.029", "N 0.119 1.427 0.708", "O 0.034 -1.541 0.113", "O -1.231 1.326 -1.758", "O -2.261 -1.273 -1.306", "O 1.408 0.514 -2.524", "H 2.710 0.416 0.432", "H 1.016 -0.662 3.250", "H -1.202 -1.292 2.193", "H -0.530 1.892 1.340", "H 0.875 2.062 0.461", "H 0.479 0.809 -2.412", "H -0.794 1.399 -0.862", "H -1.704 0.467 -1.704", "H -1.460 -1.413 -0.737", "H -3.008 -1.265 -0.689", "H 0.703 -1.801 -0.536", "H 1.682 0.283 -1.600"], "saddle 2": ["O 0.104 -0.492 -1.562", "Si -0.649 -1.181 -0.198", "O -2.045 -1.727 -1.161", "O -1.640 -0.235 0.820", "N 0.816 -0.628 0.816", "O -0.339 -2.796 0.214", "O 1.505 1.807 0.866", "O -1.107 2.482 1.177", "O 2.146 1.379 -1.749", "H -0.372 -0.665 -2.386", "H -2.529 -1.018 -1.606", "H -2.582 -0.359 0.637", "H 1.661 -1.115 0.504", "H 0.694 -0.913 1.791", "H -0.975 -3.406 -0.186", "H 2.142 1.900 1.589", "H -0.123 2.389 1.113", "H -1.398 1.550 1.067", "H 1.174 0.681 0.856", "H 1.454 0.681 -1.796", "H 2.062 1.668 -0.808"], "intermediate 2": ["O -1.054 -0.739 1.140", "Si 0.056 0.516 1.074", "O 1.055 0.822 2.403", "O 1.310 -0.289 0.225", "N -1.312 1.501 2.215", "O -0.669 -2.836 -0.638", "O 0.627 -1.264 -2.229", "O 0.719 1.290 -2.601", "O -0.254 1.736 -0.035", "H -0.843 -1.518 0.572", "H 1.943 0.462 2.264", "H 1.087 -0.656 -0.670", "H -2.216 1.565 1.740", "H -1.017 2.457 2.429", "H -0.046 -3.506 -0.320", "H -0.137 -2.271 -1.308", "H 0.676 0.268 -2.528", "H 1.355 -1.712 -2.682", "H 0.034 1.532 -3.241", "H 0.160 1.610 -0.920", "H -1.476 1.033 3.110"], "saddle 3": ["O -2.206 -2.055 0.928", "Si -0.663 -1.281 0.607", "O -0.923 -0.022 1.729", "O 0.192 -2.622 1.191", "N 1.218 -0.460 0.514", "O -0.881 -0.998 -0.974", "O -0.468 2.636 1.004", "O 0.613 0.189 -2.465", "O 1.081 2.485 -1.305", "H -2.882 -1.782 0.293", "H -1.807 -0.081 2.119", "H -0.402 -3.361 1.384", "H 1.687 -0.472 1.422", "H 1.814 -0.978 -0.136", "H -0.126 -0.404 -1.714", "H -0.632 1.701 1.264", "H 0.136 0.292 -3.300", "H 0.916 1.611 -1.794", "H 1.207 0.511 0.193", "H 2.037 2.517 -1.154", "H 0.091 2.575 0.196"], "intermediate 3": ["O 0.491 0.273 0.213", "Si -1.025 0.296 -0.367", "O -2.316 -0.253 0.587", "O -1.404 1.991 -0.096", "N -0.833 -1.720 -0.796", "O 2.427 -0.669 -1.293", "O -1.323 0.396 -2.033", "O 1.089 -1.503 2.056", "O 1.335 2.504 1.213", "H 1.677 -0.316 -0.717", "H -2.753 0.488 1.030", "H -0.674 2.460 0.336", "H 2.793 -1.411 -0.790", "H -0.620 -2.251 0.051", "H -1.671 -2.133 -1.212", "H -0.060 -1.879 -1.446", "H -1.493 1.312 -2.296", "H 0.554 -1.285 2.832", "H 0.834 -0.814 1.365", "H 1.052 1.612 0.811", "H 1.919 2.904 0.553"], "saddle 4": ["O 1.055 -0.761 2.186", "Si 0.988 0.015 0.659", "O 2.272 -0.776 -0.075", "O 1.385 1.566 1.158", "N 1.181 1.220 -1.490", "O -0.503 -0.277 0.145", "O -0.918 -1.468 -2.166", "O -2.053 1.755 -0.504", "O -1.844 -1.653 1.922", "H 0.220 -1.200 2.420", "H 2.613 -1.492 0.480", "H 1.429 1.629 2.124", "H 2.093 1.648 -1.661", "H 0.996 0.579 -2.263", "H -1.457 0.989 -0.236", "H -1.150 -0.758 -2.781", "H -0.739 -0.999 -1.294", "H -2.786 1.729 0.127", "H 0.482 1.962 -1.544", "H -1.378 -1.141 1.187", "H -1.886 -2.567 1.603"], "the products' complex": ["O -2.339 -0.556 1.495", "Si -0.762 -0.651 0.947", "O -0.256 -2.165 1.393", "O 0.057 0.418 1.897", "N 0.009 2.970 0.951", "O -0.635 -0.377 -0.616", "O -1.332 1.897 -1.724", "O 2.012 -3.009 0.057", "O 1.309 -1.378 -1.993", "H -2.992 -1.052 0.981", "H 0.575 -2.486 0.967", "H 0.054 1.378 1.580", "H -0.553 3.639 1.481", "H -0.425 2.872 0.027", "H -1.058 1.022 -1.299", "H 0.926 3.401 0.811", "H -0.703 2.027 -2.449", "H 2.828 -2.661 0.447", "H 1.850 -2.447 -0.747", "H 0.913 -1.864 -2.731", "H 0.523 -0.981 -1.476"]}, "run_times": ["search by a learned potential (OrbMol-v2) plus a model of solvation, 2 runs (11 to 21 atoms): 298 to 1,167 s each on 16 vCPUs (AMD EPYC).", "convergence of saddles, with the descents to their ends, by B3LYP-D4 in C-PCM water, in PySCF, 6 runs (21 atoms): 258 to 448 s each on 8 vCPUs (AMD EPYC, Intel Xeon).", "relaxation of the lowest candidates by B3LYP-D4 in C-PCM water, in PySCF, 5 runs (21 atoms): 210 to 421 s each on 8 vCPUs (AMD EPYC, Intel Xeon).", "vibrations by B3LYP-D4 in C-PCM water, in PySCF, 9 runs (21 atoms): 305 to 391 s each on 16 vCPUs (AMD EPYC, Intel Xeon).", "search by a learned potential (OrbMol-v2) plus a model of solvation, 4 runs (3 to 10 atoms): 10 to 237 s each on 4 vCPUs (AMD EPYC).", "relaxation of the lowest candidates by B3LYP-D4 in C-PCM water, in PySCF, 5 runs (3 to 11 atoms): 17 to 108 s each on 4 vCPUs (AMD EPYC, Intel Xeon).", "vibrations by B3LYP-D4 in C-PCM water, in PySCF, 5 runs (3 to 11 atoms): 7 to 106 s each on 4 vCPUs (AMD EPYC).", "def2-TZVPD single points in PySCF, in four functionals in SMD water, and in ωB97M-V also in C-PCM and a vacuum, 14 runs (3 to 21 atoms): 14 to 526 s each on 4 vCPUs (AMD EPYC, Intel Xeon)."]}